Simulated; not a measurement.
{"formula": "Sc2AuC", "space_group": "P6_3/mmc", "property": "orbital make-up of the electronic states", "method": {"name": "r²SCAN, with Löwdin's projections of the states", "program": "our DFT code", "known_error": "In our tests on 61 crystals, our DFT code and VASP agreed within 0.05 eV on a centre and 1 point on a share nine times in ten, but another choice of orbitals often changes a share by 10 to 60% of itself, and typically moves a centre by 0.1 eV, or by 0.3 for an early metal's d and 0.7 for a metal's p."}, "notes": ["Our DFT code projects the states on free atoms' orbitals, made orthogonal by Löwdin's method, and our own script averages over energy, so counts and shares are approximate.", "A shell's centre is the mean energy of the middle 80% of its filled states, over all its element's atoms, and its marks are the means around their 10% and 90% points. Its count includes its share of the bonds, so a formally empty shell has one too.", "Energies are from the Fermi level, and states are counted down to −12 eV, or −17 for Sc 3d and C 2p. A shell may have gaps between its marks, so its centre is a mean and needn't be a level. Weight in a distant band can pull a mark far out, and the centre too.", "Densities of states are of both spins, and are converged to about 5%, except beside narrow peaks and in dips. Those at the Fermi level are averaged over about 0.1 eV, so beside a steep edge they take in its tail.", "The rest of the states lies in shells that aren't named, such as most elements' outer s, or in no orbital, as between the atoms. Most metals' empty p shells aren't projected on, so their neighbours' counts and shares take in part of that weight.", "The d shell of Sc is wide enough to take in part of the neighbours' states, so its weight in the filled states and at the Fermi level can be too high.", "These states are calculated without spin–orbit coupling, which would split Au 5d."], "caution": "The crystal's structure or ground state is in some doubt; see the notes after the results.", "structure": {"cell": {"a": 3.408, "c": 13.323}, "sites": [["Sc", "4f", "1/3", "2/3", 0.5901], ["Au", "2c", "1/3", "2/3", 0.25], ["C", "2a", 0, 0, 0]], "relaxed_in": "r²SCAN", "starting_structure": "a calculated one from the Open Quantum Materials Database"}, "values": {"filled_shells": {"Sc 3d": {"electrons_per_atom": 1.8, "centre_eV": null, "lower_mark_eV": null, "upper_mark_eV": -0.2}, "Au 5d": {"electrons_per_atom": 9.7, "centre_eV": -5.03, "lower_mark_eV": -5.6, "upper_mark_eV": -3.9}, "C 2p": {"electrons_per_atom": 3.5, "centre_eV": -2.27, "lower_mark_eV": -3.5, "upper_mark_eV": -1.7}}, "states_at_the_fermi_level_per_eV_per_atom": 0.5, "mean_states_per_eV_per_atom_in_ranges_from_the_fermi_level": {"−1.5 to 0 eV": 0.17, "−0.3 to 0 eV": 0.59, "0 to 0.3 eV": 0.59, "0 to 1.5 eV": 0.61}, "shares_at_the_fermi_level_percent": {"Sc 3d": 62, "C 2p": 6, "Au 5d": 2, "the rest": 29}, "states_at_the_fermi_level_per_eV_per_atom_of_its_element": {"Sc 3d": 0.62, "Au 5d": 0.049, "C 2p": 0.13}}, "ground_state": {"method": "r²SCAN", "program": "our DFT code", "energy_above_hull_meV_per_atom": 31, "magnetic_order": "antiferromagnetic", "kind_of_order_is_decided_in_this_method": false}, "notes_on_the_results": {"notes": ["Part of Sc 3d lies far down, among the s bands, which pull its lower mark down to −7.2 eV, and can pull its centre too, which comes out at −2.55 eV, so neither is given as a value.", "Within 1.5 eV of the Fermi level the density of states, per eV and atom and averaged over about 0.1 eV, is highest (0.77) at +0.45 eV. Unaveraged, it is under 0.002, as in a gap or a very light band, from about −1.53 to −1.08 eV.", "The remaining notes are on the crystal's structure and ground state.", "The magnetic order is undecided, since the lowest states are too close to rank with confidence. Only some starts reach its moments, and DFT often gives such a metal moments that the real one lacks, so this one's may not be real."]}, "run_times": {"this_property": ["Our DFT code, r²SCAN single point with density of states (8 atoms, 432 k-points, 2,420-point k-mesh for the density of states, spin-polarised): 29 s on 16 vCPUs (AMD EPYC)."]}}